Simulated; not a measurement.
{"formula": "SrGa2Ge2O8", "space_group": "P2_1/c", "property": "elastic stiffness", "method": {"name": "r²SCAN, from the stresses under strains of about 1% with the atoms relaxed, at 0 K", "program": "dft", "known_error": "In our tests of r²SCAN on semiconductors and insulators without moments, the bulk modulus was typically 6% from the measured one (167 crystals), and the shear modulus 4%, mostly too high (57)."}, "notes": ["The constants are the independent ones, in Voigt's notation, with x along a and y in the plane of a and b.", "The first three moduli are a polycrystal's, as Hill's means of Reuss's and Voigt's bounds, and they give the sound speeds and the Debye temperature. The hydrostatic bulk modulus is a single crystal's, in the limit of zero pressure. The minimum conductivity is Cahill's estimate of what vibrations alone would carry in the same solid fully disordered, at high temperature, and isn't the crystal's.", "An elastically stable crystal can still have unstable vibrations.", "The remaining notes are on the crystal's structure and ground state.", "The gap in r²SCAN is typically 20 to 30% too narrow, by our tests."], "values": {"bulk_modulus_GPa": 70.5, "shear_modulus_GPa": 29.1, "young_modulus_GPa": 76.8, "poisson_ratio": 0.32, "elastically_stable": true, "elastic_constants_GPa": {"C11": 121, "C12": 51.4, "C13": 60.8, "C22": 119, "C23": 49.9, "C33": 81.9, "C44": 42.3, "C55": 23.7, "C66": 34.3, "C15": -2.3, "C25": -1.6, "C35": 1.4, "C46": -2.6}, "density_g_per_cm3": 4.33, "hydrostatic_bulk_modulus_GPa": 69.2, "bulk_modulus_bounds_GPa": [69.2, 71.8], "shear_modulus_bounds_GPa": [27.6, 30.7], "universal_anisotropy_index": 0.6, "bulk_over_shear_modulus": 2.42, "young_moduli_along_x_y_z_GPa": [72.8, 85.8, 45.0], "linear_compressibilities_along_x_y_z_per_TPa": [2.66, 3.98, 7.81], "longitudinal_sound_speed_km_per_s": 5.03, "transverse_sound_speed_km_per_s": 2.59, "mean_sound_speed_km_per_s": 2.9, "debye_temperature_K": 353, "minimum_lattice_thermal_conductivity_W_per_m_K": 0.94}, "structure": {"cell": {"a": 8.592, "b": 9.694, "c": 9.214, "beta": 90.51}, "sites": [["Sr", "4e", 0.2499, 0.0869, 0.1152], ["Ga", "4e", 0.069, 0.6934, 0.0532], ["Ga", "4e", 0.4329, 0.0762, 0.7348], ["Ge", "4e", 0.0618, 0.0799, 0.7428], ["Ge", "4e", 0.4411, 0.6986, 0.0575], ["O", "4e", 0.0166, 0.0789, 0.3089], ["O", "4e", 0.0666, 0.6271, 0.6183], ["O", "4e", 0.0697, 0.1976, 0.6001], ["O", "4e", 0.2448, 0.075, 0.8292], ["O", "4e", 0.2614, 0.6348, 0.0022], ["O", "4e", 0.4243, 0.1981, 0.5843], ["O", "4e", 0.433, 0.6296, 0.6174], ["O", "4e", 0.4809, 0.0917, 0.3055]], "relaxed_in": "r²SCAN", "starting_structure": "a measured one from the Crystallography Open Database"}, "ground_state": {"method": "r²SCAN", "program": "dft", "energy_above_hull_meV_per_atom": 0, "magnetic_order": "none"}, "run_times": {"this_property": ["r²SCAN relaxation in a fixed cell for the elastic constants, 9 runs (52 atoms, 36 k-points): from 40 s (3 steps) to 70 s (5 steps) on 16 vCPUs (AMD EPYC), summing to 8.7 min."]}}